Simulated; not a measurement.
{"series": "Guests making the same hops into vacancies of amorphous Cu₅₀Zr₅₀: hop 2, between sites of Zr", "what_changes": "the guest", "about": "These values are gathered from the members' own records, and the series may have further members that aren't given here. A pair of members is compared in the methods that have both. The methods disagree on it if two put it in opposite orders, each by more than any stated margin, and it's otherwise too close to tell if one is within that margin. Signs are counted likewise. A percentage is null where the mean size is within the margin. Agreement between methods doesn't show that they're right.", "quantities": [{"quantity": "the energy of putting the guest on that site, against both elements, in eV", "methods_and_checks": ["Plane-wave PAW DFT, on paths that a learned potential proposed, in cells of 100 to 120 atoms that learned potentials quenched. The other methods are single points on them, and PBEsol's and RPBE's are scaled to their own volumes. This missed its check. In 14 cases in glasses of metals alone, changes between guests in the main method's mean activation over the host's own atom were set against those in measured activation energies of diffusion (Hahn et al., 1987; Dörner and Mehrer, 1991; Sharma et al., 1994; Faupel et al., 2003). They were off by a mean of 0.28 eV, or 99% of their measured size, and 3 of the 6 over 0.3 eV had the right sign. No barrier, binding, substitution energy or vacancy's energy was checked by itself. Sites differ, and one guest's barriers in one host scatter by a median 60% of their mean."], "members": [{"member": "Li", "r²SCAN": 0.68, "PBEsol": 0.66, "RPBE": 0.56}, {"member": "B", "note": "With no vacancy beside it, the guest slid 1.2 Å off the site.", "r²SCAN": 1.0, "PBEsol": 0.99, "RPBE": 0.99}, {"member": "Na", "r²SCAN": 1.65, "PBEsol": 1.72, "RPBE": 1.58}, {"member": "Mg", "r²SCAN": 0.15, "PBEsol": 0.16, "RPBE": 0.11}, {"member": "Al", "r²SCAN": -0.51, "PBEsol": -0.48, "RPBE": -0.42}, {"member": "Si", "r²SCAN": -0.23, "PBEsol": -0.42, "RPBE": -0.18}, {"member": "P", "note": "With no vacancy beside it, the guest slid 1.0 Å off the site.", "r²SCAN": -0.65, "PBEsol": -0.69, "RPBE": -0.55}, {"member": "K", "r²SCAN": 3.42, "PBEsol": 3.37, "RPBE": 3.34}, {"member": "Ti", "r²SCAN": 0.2, "PBEsol": 0.24, "RPBE": 0.25}, {"member": "V", "r²SCAN": 0.51, "PBEsol": 0.97, "RPBE": 0.76}, {"member": "Cr"}, {"member": "Mn"}, {"member": "Fe"}, {"member": "Co"}, {"member": "Ni"}, {"member": "Cu", "r²SCAN": 0.59, "PBEsol": 0.54, "RPBE": 0.49}, {"member": "Zn", "r²SCAN": 0.1, "PBEsol": 0.09, "RPBE": 0.1}, {"member": "Ga", "r²SCAN": -0.37, "PBEsol": -0.41, "RPBE": -0.29}, {"member": "Ge", "r²SCAN": -0.23, "PBEsol": -0.4, "RPBE": -0.2}, {"member": "Y", "r²SCAN": 0.22, "PBEsol": 0.18, "RPBE": 0.13}, {"member": "Nb", "r²SCAN": 0.62, "PBEsol": 0.64, "RPBE": 0.63}, {"member": "Mo", "r²SCAN": 1.01, "PBEsol": 0.99, "RPBE": 1.0}, {"member": "Ru", "r²SCAN": 0.07, "PBEsol": 0.19, "RPBE": 0.11}, {"member": "Rh", "r²SCAN": -0.55, "PBEsol": -0.48, "RPBE": -0.51}, {"member": "Pd", "r²SCAN": -0.52, "PBEsol": -0.58, "RPBE": -0.53}, {"member": "Ag", "r²SCAN": 0.42, "PBEsol": 0.29, "RPBE": 0.37}, {"member": "In", "r²SCAN": -0.34, "PBEsol": -0.29, "RPBE": -0.14}, {"member": "Sn", "r²SCAN": -0.59, "PBEsol": -0.58, "RPBE": -0.45}, {"member": "Sb", "r²SCAN": -0.48, "PBEsol": -0.56, "RPBE": -0.39}, {"member": "La", "r²SCAN": 0.89, "PBEsol": 0.76, "RPBE": 0.71}, {"member": "Hf", "r²SCAN": 0.0, "PBEsol": 0.01, "RPBE": 0.02}, {"member": "Ta", "r²SCAN": 0.71, "PBEsol": 0.7, "RPBE": 0.7}, {"member": "W", "r²SCAN": 1.36, "PBEsol": 1.29, "RPBE": 1.33}, {"member": "Re", "r²SCAN": 0.79, "PBEsol": 0.87, "RPBE": 0.87}, {"member": "Ir", "r²SCAN": -0.71, "PBEsol": -0.55, "RPBE": -0.59}, {"member": "Pt", "r²SCAN": -1.2, "PBEsol": -1.12, "RPBE": -1.08}, {"member": "Au", "r²SCAN": -0.44, "PBEsol": -0.5, "RPBE": -0.4}]}, {"quantity": "the guest's binding to the vacancy, positive where they attract, in eV", "methods_and_checks": ["Plane-wave PAW DFT, on paths that a learned potential proposed, in cells of 100 to 120 atoms that learned potentials quenched. The other methods are single points on them, and PBEsol's and RPBE's are scaled to their own volumes. This missed its check. In 14 cases in glasses of metals alone, changes between guests in the main method's mean activation over the host's own atom were set against those in measured activation energies of diffusion (Hahn et al., 1987; Dörner and Mehrer, 1991; Sharma et al., 1994; Faupel et al., 2003). They were off by a mean of 0.28 eV, or 99% of their measured size, and 3 of the 6 over 0.3 eV had the right sign. No barrier, binding, substitution energy or vacancy's energy was checked by itself. Sites differ, and one guest's barriers in one host scatter by a median 60% of their mean."], "members": [{"member": "Li", "r²SCAN": 0.02, "PBEsol": -0.09, "RPBE": -0.01}, {"member": "B", "note": "A run for it didn't converge."}, {"member": "Na", "note": "The pair falls from its start with hardly any barrier, so that is no resting place."}, {"member": "Mg", "r²SCAN": 0.02, "PBEsol": -0.07, "RPBE": -0.01}, {"member": "Al", "note": "The vacancy didn't stay open beside this guest."}, {"member": "Si", "note": "The vacancy didn't stay open beside this guest."}, {"member": "P", "note": "The vacancy didn't stay open beside this guest."}, {"member": "K", "note": "The guest's places with and without the vacancy are 2.2 Å apart, so the difference between two sites would count as binding."}, {"member": "Ti", "note": "Its record lists a doubt.", "r²SCAN": -0.19, "PBEsol": -0.28, "RPBE": -0.22}, {"member": "V", "r²SCAN": -0.23, "PBEsol": -0.37, "RPBE": -0.28}, {"member": "Cr"}, {"member": "Mn"}, {"member": "Fe"}, {"member": "Co"}, {"member": "Ni"}, {"member": "Cu", "note": "The vacancy didn't stay open beside this guest."}, {"member": "Zn", "note": "The vacancy didn't stay open beside this guest."}, {"member": "Ga", "note": "The vacancy didn't stay open beside this guest."}, {"member": "Ge", "note": "The vacancy didn't stay open beside this guest."}, {"member": "Y", "note": "The guest's places with and without the vacancy are 1.4 Å apart, so the difference between two sites might count as binding."}, {"member": "Nb", "r²SCAN": -0.26, "PBEsol": -0.36, "RPBE": -0.32}, {"member": "Mo", "note": "The vacancy didn't stay open beside this guest."}, {"member": "Ru", "note": "The vacancy didn't stay open beside this guest."}, {"member": "Rh", "note": "The vacancy didn't stay open beside this guest."}, {"member": "Pd", "note": "The vacancy didn't stay open beside this guest."}, {"member": "Ag", "r²SCAN": -0.05, "PBEsol": -0.18, "RPBE": -0.07}, {"member": "In", "r²SCAN": 0.08, "PBEsol": -0.06, "RPBE": 0.04}, {"member": "Sn", "r²SCAN": 0.11, "PBEsol": -0.03, "RPBE": 0.05}, {"member": "Sb", "r²SCAN": 0.17, "PBEsol": 0.03, "RPBE": 0.1}, {"member": "La", "note": "The guest's places with and without the vacancy are 1.9 Å apart, so the difference between two sites would count as binding."}, {"member": "Hf", "r²SCAN": -0.09, "PBEsol": -0.09, "RPBE": -0.06}, {"member": "Ta", "r²SCAN": -0.35, "PBEsol": -0.42, "RPBE": -0.38}, {"member": "W", "note": "The vacancy didn't stay open beside this guest."}, {"member": "Re", "note": "The vacancy didn't stay open beside this guest."}, {"member": "Ir", "note": "The vacancy didn't stay open beside this guest."}, {"member": "Pt", "note": "The vacancy didn't stay open beside this guest."}, {"member": "Au", "note": "The vacancy didn't stay open beside this guest."}], "agreement": {"margin": 0.05, "all methods": {"on_each_member's_sign": {"agree": 5, "disagree": 1, "too_close_to_tell": 5}, "on_each_pair's_order": {"agree": 42, "disagree": 0, "too_close_to_tell": 13}}, "PBEsol against r²SCAN": {"on_each_member's_sign": {"agree": 5, "disagree": 1, "too_close_to_tell": 5}, "on_each_pair's_order": {"agree": 43, "disagree": 0, "too_close_to_tell": 12}, "mean_difference": -0.105, "mean_absolute_difference_as_percent_of_the_mean_size": 73.2, "mean_absolute_difference_in_changes_between_members_as_percent_of_their_mean_size": 22.7}, "RPBE against r²SCAN": {"on_each_member's_sign": {"agree": 6, "disagree": 0, "too_close_to_tell": 5}, "on_each_pair's_order": {"agree": 45, "disagree": 0, "too_close_to_tell": 10}, "mean_difference": -0.0355, "mean_absolute_difference_as_percent_of_the_mean_size": 28.7, "mean_absolute_difference_in_changes_between_members_as_percent_of_their_mean_size": 14.4}}}, {"quantity": "the hop's barrier, in eV", "methods_and_checks": ["Plane-wave PAW DFT, on paths that a learned potential proposed, in cells of 100 to 120 atoms that learned potentials quenched. The other methods are single points on them, and PBEsol's and RPBE's are scaled to their own volumes. This missed its check. In 14 cases in glasses of metals alone, changes between guests in the main method's mean activation over the host's own atom were set against those in measured activation energies of diffusion (Hahn et al., 1987; Dörner and Mehrer, 1991; Sharma et al., 1994; Faupel et al., 2003). They were off by a mean of 0.28 eV, or 99% of their measured size, and 3 of the 6 over 0.3 eV had the right sign. No barrier, binding, substitution energy or vacancy's energy was checked by itself. Sites differ, and one guest's barriers in one host scatter by a median 60% of their mean."], "members": [{"member": "Li", "r²SCAN": 0.32, "PBEsol": 0.27, "RPBE": 0.24}, {"member": "B", "note": "A run didn't converge."}, {"member": "Na", "note": "The guest hardly rests at its start, as its path rises by under 0.05 eV, on the band or in the single points."}, {"member": "Mg", "r²SCAN": 0.44, "PBEsol": 0.36, "RPBE": 0.35}, {"member": "Al", "note": "Beside this guest, a host atom (Cu) moved into the vacancy, so the guest doesn't make this hop."}, {"member": "Si", "note": "Beside this guest, a host atom (Cu) moved into the vacancy, so the guest doesn't make this hop."}, {"member": "P", "note": "Beside this guest, a host atom (Cu) moved into the vacancy, so the guest doesn't make this hop."}, {"member": "K", "note": "From both sites the guest relaxed to within 1 Å of one place, so it makes no hop between them."}, {"member": "Ti", "note": "Its record lists a doubt.", "r²SCAN": 0.55, "PBEsol": 0.43, "RPBE": 0.46}, {"member": "V", "r²SCAN": 0.79, "PBEsol": 0.69, "RPBE": 0.67}, {"member": "Cr"}, {"member": "Mn"}, {"member": "Fe"}, {"member": "Co"}, {"member": "Ni"}, {"member": "Cu", "note": "Beside this guest, a host atom (Cu) moved into the vacancy, so the guest doesn't make this hop."}, {"member": "Zn", "note": "Beside this guest, a host atom (Cu) moved into the vacancy, so the guest doesn't make this hop."}, {"member": "Ga", "note": "Beside this guest, a host atom (Cu) moved into the vacancy, so the guest doesn't make this hop."}, {"member": "Ge", "note": "Beside this guest, a host atom (Cu) moved into the vacancy, so the guest doesn't make this hop."}, {"member": "Y", "note": "The guest hardly rests at its start, as its path rises by under 0.05 eV, on the band or in the single points."}, {"member": "Zr", "r²SCAN": 0.26, "PBEsol": 0.25, "RPBE": 0.29}, {"member": "Nb", "r²SCAN": 0.59, "PBEsol": 0.47, "RPBE": 0.51}, {"member": "Mo", "note": "Beside this guest, a host atom (Cu) moved into the vacancy, so the guest doesn't make this hop."}, {"member": "Ru", "note": "Beside this guest, a host atom (Cu) moved into the vacancy, so the guest doesn't make this hop."}, {"member": "Rh", "note": "Beside this guest, a host atom (Cu) moved into the vacancy, so the guest doesn't make this hop."}, {"member": "Pd", "note": "Beside this guest, a host atom (Cu) moved into the vacancy, so the guest doesn't make this hop."}, {"member": "Ag", "r²SCAN": 0.61, "PBEsol": 0.63, "RPBE": 0.52}, {"member": "In", "r²SCAN": 0.48, "PBEsol": 0.46, "RPBE": 0.41}, {"member": "Sn", "r²SCAN": 0.5, "PBEsol": 0.48, "RPBE": 0.44}, {"member": "Sb", "r²SCAN": 0.47, "PBEsol": 0.49, "RPBE": 0.46}, {"member": "La", "note": "From both sites the guest relaxed to within 1 Å of one place, so it makes no hop between them."}, {"member": "Hf", "r²SCAN": 0.42, "PBEsol": 0.37, "RPBE": 0.41}, {"member": "Ta", "r²SCAN": 0.68, "PBEsol": 0.56, "RPBE": 0.61}, {"member": "W", "note": "Beside this guest, a host atom (Cu) moved into the vacancy, so the guest doesn't make this hop."}, {"member": "Re", "note": "Beside this guest, a host atom (Cu) moved into the vacancy, so the guest doesn't make this hop."}, {"member": "Ir", "note": "Beside this guest, a host atom (Cu) moved into the vacancy, so the guest doesn't make this hop."}, {"member": "Pt", "note": "Beside this guest, a host atom (Cu) moved into the vacancy, so the guest doesn't make this hop."}, {"member": "Au", "note": "Beside this guest, a host atom (Cu) moved into the vacancy, so the guest doesn't make this hop."}], "agreement": {"margin": 0.05, "all methods": {"on_each_member's_sign": {"agree": 12, "disagree": 0}, "on_each_pair's_order": {"agree": 46, "disagree": 2, "too_close_to_tell": 18}}, "PBEsol against r²SCAN": {"on_each_member's_sign": {"agree": 12, "disagree": 0}, "on_each_pair's_order": {"agree": 49, "disagree": 2, "too_close_to_tell": 15}, "mean_difference": -0.0542, "mean_absolute_difference_as_percent_of_the_mean_size": 11.9, "mean_absolute_difference_in_changes_between_members_as_percent_of_their_mean_size": 36.4}, "RPBE against r²SCAN": {"on_each_member's_sign": {"agree": 12, "disagree": 0}, "on_each_pair's_order": {"agree": 49, "disagree": 0, "too_close_to_tell": 17}, "mean_difference": -0.0617, "mean_absolute_difference_as_percent_of_the_mean_size": 13.1, "mean_absolute_difference_in_changes_between_members_as_percent_of_their_mean_size": 27.3}}}, {"quantity": "the energy of forming the vacancy beside the guest and making the hop, over that for the host's own atom, in eV", "methods_and_checks": ["Plane-wave PAW DFT, on paths that a learned potential proposed, in cells of 100 to 120 atoms that learned potentials quenched. The other methods are single points on them, and PBEsol's and RPBE's are scaled to their own volumes. This missed its check. In 14 cases in glasses of metals alone, changes between guests in the main method's mean activation over the host's own atom were set against those in measured activation energies of diffusion (Hahn et al., 1987; Dörner and Mehrer, 1991; Sharma et al., 1994; Faupel et al., 2003). They were off by a mean of 0.28 eV, or 99% of their measured size, and 3 of the 6 over 0.3 eV had the right sign. No barrier, binding, substitution energy or vacancy's energy was checked by itself. Sites differ, and one guest's barriers in one host scatter by a median 60% of their mean."], "members": [{"member": "Li", "r²SCAN": 0.04, "PBEsol": 0.11, "RPBE": -0.04}, {"member": "B", "note": "A run didn't converge."}, {"member": "Na", "note": "The guest hardly rests at its start, as its path rises by under 0.05 eV, on the band or in the single points."}, {"member": "Mg", "r²SCAN": 0.16, "PBEsol": 0.18, "RPBE": 0.07}, {"member": "Al", "note": "Beside this guest, a host atom (Cu) moved into the vacancy, so the guest doesn't make this hop."}, {"member": "Si", "note": "Beside this guest, a host atom (Cu) moved into the vacancy, so the guest doesn't make this hop."}, {"member": "P", "note": "Beside this guest, a host atom (Cu) moved into the vacancy, so the guest doesn't make this hop."}, {"member": "K", "note": "From both sites the guest relaxed to within 1 Å of one place, so it makes no hop between them."}, {"member": "Ti", "note": "Its record lists a doubt.", "r²SCAN": 0.47, "PBEsol": 0.46, "RPBE": 0.39}, {"member": "V", "r²SCAN": 0.76, "PBEsol": 0.81, "RPBE": 0.66}, {"member": "Cr"}, {"member": "Mn"}, {"member": "Fe"}, {"member": "Co"}, {"member": "Ni"}, {"member": "Cu", "note": "Beside this guest, a host atom (Cu) moved into the vacancy, so the guest doesn't make this hop."}, {"member": "Zn", "note": "Beside this guest, a host atom (Cu) moved into the vacancy, so the guest doesn't make this hop."}, {"member": "Ga", "note": "Beside this guest, a host atom (Cu) moved into the vacancy, so the guest doesn't make this hop."}, {"member": "Ge", "note": "Beside this guest, a host atom (Cu) moved into the vacancy, so the guest doesn't make this hop."}, {"member": "Y", "note": "The guest hardly rests at its start, as its path rises by under 0.05 eV, on the band or in the single points."}, {"member": "Nb", "r²SCAN": 0.59, "PBEsol": 0.58, "RPBE": 0.54}, {"member": "Mo", "note": "Beside this guest, a host atom (Cu) moved into the vacancy, so the guest doesn't make this hop."}, {"member": "Ru", "note": "Beside this guest, a host atom (Cu) moved into the vacancy, so the guest doesn't make this hop."}, {"member": "Rh", "note": "Beside this guest, a host atom (Cu) moved into the vacancy, so the guest doesn't make this hop."}, {"member": "Pd", "note": "Beside this guest, a host atom (Cu) moved into the vacancy, so the guest doesn't make this hop."}, {"member": "Ag", "r²SCAN": 0.39, "PBEsol": 0.56, "RPBE": 0.3}, {"member": "In", "r²SCAN": 0.14, "PBEsol": 0.26, "RPBE": 0.09}, {"member": "Sn", "r²SCAN": 0.12, "PBEsol": 0.25, "RPBE": 0.1}, {"member": "Sb", "r²SCAN": 0.03, "PBEsol": 0.21, "RPBE": 0.07}, {"member": "La", "note": "From both sites the guest relaxed to within 1 Å of one place, so it makes no hop between them."}, {"member": "Hf", "r²SCAN": 0.25, "PBEsol": 0.2, "RPBE": 0.19}, {"member": "Ta", "r²SCAN": 0.77, "PBEsol": 0.72, "RPBE": 0.7}, {"member": "W", "note": "Beside this guest, a host atom (Cu) moved into the vacancy, so the guest doesn't make this hop."}, {"member": "Re", "note": "Beside this guest, a host atom (Cu) moved into the vacancy, so the guest doesn't make this hop."}, {"member": "Ir", "note": "Beside this guest, a host atom (Cu) moved into the vacancy, so the guest doesn't make this hop."}, {"member": "Pt", "note": "Beside this guest, a host atom (Cu) moved into the vacancy, so the guest doesn't make this hop."}, {"member": "Au", "note": "Beside this guest, a host atom (Cu) moved into the vacancy, so the guest doesn't make this hop."}], "agreement": {"margin": 0.05, "all methods": {"on_each_member's_sign": {"agree": 9, "disagree": 0, "too_close_to_tell": 2}, "on_each_pair's_order": {"agree": 41, "disagree": 2, "too_close_to_tell": 12}}, "PBEsol against r²SCAN": {"on_each_member's_sign": {"agree": 9, "disagree": 0, "too_close_to_tell": 2}, "on_each_pair's_order": {"agree": 41, "disagree": 2, "too_close_to_tell": 12}, "mean_difference": 0.0564, "mean_absolute_difference_as_percent_of_the_mean_size": 23.1, "mean_absolute_difference_in_changes_between_members_as_percent_of_their_mean_size": 31.1}, "RPBE against r²SCAN": {"on_each_member's_sign": {"agree": 9, "disagree": 0, "too_close_to_tell": 2}, "on_each_pair's_order": {"agree": 47, "disagree": 0, "too_close_to_tell": 8}, "mean_difference": -0.0591, "mean_absolute_difference_as_percent_of_the_mean_size": 19.6, "mean_absolute_difference_in_changes_between_members_as_percent_of_their_mean_size": 13.3}}}]}